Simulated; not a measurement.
{"formula": "C3H3InO6", "space_group": "P6_3", "property": "relaxed structure and formation energy", "method": {"name": "r²SCAN+rVV10", "program": "dft", "known_error": "On molecular and organic crystals with hydrogen in our tests, none with a Hubbard U, it put 14 formation energies 0.1 eV per atom below their measured enthalpies, and made volumes 5% too small, on average. Its competing phases and elements may have used any of our builds. Put on one zero, their energies agreed within 0.13 meV per atom in nine of ten, but about one magnetic run in fifty ended in another state."}, "notes": ["The hull is built from a list of measured and predicted phases of these elements, in the same method. Most of those were relaxed by a learned potential and then loosely by DFT, which in a few left the potential's cell as it was.", "The formation energy leaves out zero-point energy, which matters with so much hydrogen.", "An organic compound can lie far above the hull and still keep, since its bonds change only over high barriers.", "The groups are judged by their atoms' distances, and leave out bonds to metals.", "A label such as H1 counts that element's sites, in the structure's order.", "The formation energy is relative to fcc In, H₂ molecules, graphite and O₂ molecules.", "Our list of phases has no other structure of this formula, so none was compared.", "The gap in r²SCAN+rVV10 is typically 20 to 30% too narrow, by our tests."], "structure": {"cell": {"a": 12.521, "c": 6.734}, "sites": [["In", "6c", 0.0199, 0.3458, 0], ["H", "6c", -0.0148, 0.1419, 0.6744], ["H", "6c", 0.2039, 0.6971, 0.788], ["H", "6c", 0.2197, 0.5382, 0.268], ["C", "6c", 0.0802, 0.2182, 0.6601], ["C", "6c", 0.1251, 0.6066, 0.8239], ["C", "6c", 0.2243, 0.7639, 0.2827], ["O", "6c", 0.0196, 0.5775, 0.7601], ["O", "6c", 0.0477, 0.8485, 0.5531], ["O", "6c", 0.1124, 0.3187, 0.7478], ["O", "6c", 0.1469, 0.5374, 0.9313], ["O", "6c", 0.1555, 0.6815, 0.4043], ["O", "6c", 0.1736, 0.3647, 0.1812]], "relaxed_in": "r²SCAN+rVV10", "before_relaxation": {"source": "a measured one from the Crystallography Open Database", "space_group": "P6_3", "cell": {"a": 12.546, "c": 6.928}, "sites": [["In", "6c", 0.0184, 0.3449, 0], ["H", "6c", 0.0019, 0.1545, 0.682], ["H", "6c", 0.1903, 0.6778, 0.785], ["H", "6c", 0.2225, 0.5247, 0.2618], ["C", "6c", 0.082, 0.2195, 0.6686], ["C", "6c", 0.1231, 0.6018, 0.8169], ["C", "6c", 0.2234, 0.7656, 0.2781], ["O", "6c", 0.0224, 0.5762, 0.7462], ["O", "6c", 0.0516, 0.8473, 0.5603], ["O", "6c", 0.1114, 0.3163, 0.7607], ["O", "6c", 0.1419, 0.5343, 0.9273], ["O", "6c", 0.154, 0.685, 0.3978], ["O", "6c", 0.1695, 0.3642, 0.1803]]}}, "values": {"formation_energy_eV_per_atom": -1.109, "energy_above_hull_meV_per_atom": 130, "cohesive_energy_eV_per_atom": 4.95, "band_gap_eV": 5.47, "gap_is_direct": true, "least_direct_gap_eV": 5.47, "density_g_per_cm3": 2.72, "volume_Å3_per_atom": 11.72, "magnetic_order": "none", "covalent_groups_of_non_metals_per_formula_unit": {"CHO2": 3}, "dimensions_of_bonding": 3, "is_polar": true, "nearest_neighbours_Å": {"H–C": 1.09, "C–O": 1.26, "In–O": 2.15}, "neighbours": {"In": "6 O at 2.15 to 2.19 Å [InO₆ octahedron, angles 82 to 109°]", "H1, H2 and H3": "1 C at 1.09 to 1.10 Å", "C1, C2 and C3": "1 H at 1.09 to 1.10 Å and 2 O at 1.26 Å (O–C–O 124°)", "O1, O2, O3, O4, O5 and O6": "1 C at 1.26 Å and 1 In at 2.15 to 2.19 Å (C–O–In 120 to 127°)"}, "lowest_mixture_of_other_formulas": [{"formula": "In(OH)3", "space_group": "R-3", "share_of_atoms": 0.538, "formation_energy_eV_per_atom": -1.411, "structure_is_from": "the Materials Project"}, {"formula": "CO2", "space_group": "Pa-3", "share_of_atoms": 0.346, "formation_energy_eV_per_atom": -1.384, "structure_is_from": "the Materials Project"}, {"formula": "C", "share_of_atoms": 0.115}], "energy_above_that_mixture_meV_per_atom": 130}, "measured": ["Measured at 298 K: a = 12.546 Å and c = 6.928 Å (Su et al., Inorganic Chemistry, 2007; COD 4339455). The relaxed volume is 3.2% smaller. In the measured cell, the relaxed fractional coordinates put every atom but H within 0.11 Å of its measured place, and every H within 0.22 Å. A measured place of H is often rough, above all where it was found with X-rays, which hardly see H and put it too near the atom that it is bonded to.", "Measured: volume 12.11 Å³/atom (298 K, diffraction)."], "notes_on_the_results": {"notes": ["DFT reaches this structure both by itself and after a learned potential has taken the relaxation's first steps. No distortion of lower symmetry was looked for, except any that an order of spins or orbitals brings, so the crystal may be unstable against one.", "The relaxed crystal is itself among the listed phases, one from the Materials Project, and the Materials Project or the COD lists a sample in its space group.", "No moments survive from a start with parallel spins.", "The band gap is direct, at Γ."]}, "run_times": {"relaxation_and_ground_state": ["The learned potential PET-MAD, first guess at the structure, which DFT may not use (78 atoms): 28 s on 4 vCPUs (AMD EPYC).", "r²SCAN+rVV10 single point, 3 runs (78 atoms): from 20 s to 25 s (both of those: 16 k-points, spin-polarised) on 16 vCPUs (AMD EPYC), summing to 67 s.", "r²SCAN+rVV10 relaxation, 2 runs (78 atoms): 20 s (12 k-points, 7 steps) and 42 s (16 k-points, 9 steps) on 16 vCPUs (AMD EPYC).", "r²SCAN+rVV10 single point with band energies, 2 runs (78 atoms, 16 k-points): 13 s (bands at 3 k-points) and 55 s (bands at 28 k-points) on 16 vCPUs.", "Together these used 54 vCPU-minutes."]}}